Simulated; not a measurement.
{"subject": "A step of wet etching: the Si–O bond of Si(CH₃)₃–OSiH₃, attacked in water by water, helped by ethylenediamine, with 3 further water molecules", "context": "The cluster is a free molecule that stands for one site of a low-k organosilicate, with no lattice to hold it. The etchant is met in amine etchants and strippers. Clusters and etchants are crossed systematically, so this needn't be a workable etch, and one step's rate isn't a film's etch rate.", "cluster_smiles": "C[Si:1](C)(C)[O:2][SiH3]", "etchant_smiles": "[OH2:3].NCCN", "numbered_atoms": "1 is the centre, 2 leaves it, and 3 or an atom like it attacks. Protons on N, O, S and halogens are free to move, so the names are of the starting forms.", "total_charge": 0, "method": {"search": "A learned potential (OrbMol-v2), with a correction for the solvent that we fitted to DFT, searched at random for the complexes, intermediates and saddles, with protons passing directly or by way of the other molecules. It kept only paths on which the named etchant breaks the named bond, though a water may bind the centre too, and which leave the cluster's other bonds whole. So an attack by another of the molecules, on another bond or on a capping group may be faster. Most of that search ran on a quicker network that we taught to copy the potential, which then refined the lowest. All structures are closed shells, so no path by way of radicals, or of the solid's own electrons and holes, was searched.", "structures_and_vibrations": "B3LYP-D4 in PySCF, in a C-PCM continuum of water with SMD's radii (but at least 2 Å for metals), then converged the lowest candidates, followed each saddle downhill to both its ends by relaxations in short steps, and gave the vibrations, by differences of its forces. Its basis is def2-SVP on H to F, and def2-TZVP on heavier atoms without the main groups' f functions, with diffuse functions on N, chalcogens and halogens. Every structure, vibration and energy here is from DFT or beyond. ", "energies": "Final energies are single points by PySCF, in the def2-TZVPD basis with density fitting, in SMD's continuum of water at 25 °C, with SMD18's radii for Br and I and at least 2 Å for each metal. Elements past Kr have def2's scalar-relativistic core potentials, and there is no other relativity, no spin–orbit coupling and no counterpoise correction. The second continuum is C-PCM, with 1.2 times the van der Waals radii (1.32 Å for H, and at least 2.4 Å for metals) and no surface tensions. The values in a vacuum are on the same structures. There most ions with two or more negative charges don't bind their last electrons, which only the basis holds in. CCSD(T) is a composite estimate of its basis limit in a vacuum, with ωB97M-V's solvation energy added: Hartree–Fock in quadruple zeta, MP2's correlation extrapolated from triple and quadruple zeta (both by PySCF), and Psi4's DLPNO-CCSD(T) less its local MP2 in triple zeta, with its normal cut-offs, but for a tight one on pairs and looser ones on triples. The bases are jun-cc-pV(n+d)Z for H, B to F and Al to Cl, cc-pwCVnZ for the d block, and aug-cc-pwCVnZ less its highest diffuse shell for the heavier p block, with core potentials from Cu on. The d block's outer cores and the heavier p block's d shells are correlated, and other cores are frozen. On 14 small reactions of ours, the local approximation was 0.014 eV (0.6% of their mean size) from canonical CCSD(T) on average, and at most 0.04 eV (3%), and bound every complex a little too weakly.", "charges_and_bond_orders": "Charges, Wiberg's bond orders (both in intrinsic atomic orbitals) and frontier levels are ωB97M-V's in SMD. Atoms are numbered by their lines in that point's own structure, and angles are in degrees.", "free_energies": "A free energy adds to each method's energy the zero-point and thermal terms of a rigid rotor and harmonic oscillator, with Grimme's free-rotor entropy for soft modes, at 1 mol/L. Each state is the lowest arrangement that was found for it, with no symmetry number or entropy of conformers, so values are for one bond. Changes of conformer and of hydrogen bonds, the moves of protons away from an intermediate's centre or within the reactants' and products' complexes, and a metal's uptake of water are all taken to be fast.", "barriers_and_rates": "The barrier is the largest rise in free energy along the path, from the separate reactants, their complex, or any intermediate that is reached before that rise's top. B3LYP-D4, with estimated thermal terms, judges which minima off the path are so reached. But where such a minimum seemed deep enough to raise the barrier, and its way in lay within about 30 kJ/mol of that top, ωB97M-V at 25 °C settles it for all methods. Every method's barrier is along the path that is lowest by ωB97M-V, which needn't be its own lowest. Rates are Eyring's, with no tunnelling or recrossing. The continuum is that of pure water at 25 °C at every temperature, which is a rough stand-in for a hot or concentrated bath, and its own entropy is counted in the energy. Bringing molecules together costs a gas's entropy here, so a barrier from the separate reactants probably grows too fast with temperature, by roughly 15 kJ/mol in 100 K, and these rates give no reliable activation energy."}, "known_errors": "These calculations missed their check against measurements, in every method. On 31 measured rates of molecules in water, ωB97M-V's barriers are 13 kJ/mol (17%) off on average, which is over a hundredfold in rate. It orders 49 of 53 clearly different pairs of molecules' rates rightly, but its differences are about as far off as the measured ones are large. Against 19 etch rates of Si, Ge and their compounds, each taken as one site's barrier, it's 27 kJ/mol (30%) off, and orders only 16 of 21 clear pairs rightly, so it doesn't predict selectivities. Its 22 activation energies are 30 kJ/mol (51%) too low on average. No molecule tested an oxidation, fluoride's attack on Si, or any bond of Si or Ge but Si–O, and nothing tested HfO₂, ZrO₂, a low-k film or any III–V compound but AlN. For Si–O bonds, ωB97M-V's barriers are 13 kJ/mol (19%) too high on average for four methylsiloxanes with H₃O⁺ and OH⁻, but 30 (30%) too low against six etch rates of silica. Water's own path also runs in such a bath, so a barrier above water's doesn't mean that this etchant slows the step. In our own tests, three new searches in place of the one, with an earlier and less thorough way of following them up, moved 102 barriers by 4 kJ/mol (6%) on average, 13 of them by over 10, and by at most 26. Converging and vibrating the structures again in a triple-zeta basis on every atom moved 21 smaller cases' barriers by 1.2 kJ/mol (1.4%) on average, and by at most 4. The forces leave out the grid's response. Adding it, on a finer grid, moved 34 structures' free energies by 0.3 kJ/mol on average (0.4% of a typical barrier), and by at most 3.", "separate_reactants": {"about": "The zero of every level is the cluster alone at 1 mol/L, and the etchant together with its waters at 1 mol/L, each in the continuum.", "cluster": {"centre": "Si2", "centre's_charge": 1.59, "centre's_neighbours": [{"atoms": "Si2–O5", "group": "O(Si), which leaves", "length_ang": 1.673, "bond_order": 0.7, "charge": -1.01, "hydrogen_bonds_accepted": 0}, {"atoms": "Si2–C1", "group": "CH₃", "length_ang": 1.865, "bond_order": 0.82, "charge": -0.92, "angle_from_the_leaving_atom": 108}, {"atoms": "Si2–C3", "group": "CH₃", "length_ang": 1.862, "bond_order": 0.84, "charge": -0.91, "angle_from_the_leaving_atom": 107}, {"atoms": "Si2–C4", "group": "CH₃", "length_ang": 1.865, "bond_order": 0.82, "charge": -0.92, "angle_from_the_leaving_atom": 108}], "highest_filled_eV": -10.222, "lowest_empty_eV": 1.002}, "etchant_with_its_waters": {"molecules": "C₂H₈N₂ + 4 H₂O", "highest_filled_eV": -9.673}}, "mechanism": "associative: the centre takes a new group, and the bond breaks afterwards", "lowest_path_found": [{"point": "the reactants' complex", "molecules": "Si₂C₃H₁₂O + C₂H₈N₂ + 4 H₂O", "free_energy_at_25_C_kJ_per_mol": {"ωB97M-V": 23.1, "PBE0-D3(BJ)": 22.0, "r²SCAN-D4": 22.8, "LC-ωPBE-D3(BJ)": 21.9, "ωB97M-V in C-PCM": 28.2}, "energy_without_thermal_terms_by_ωB97M-V_kJ_per_mol": -30.8, "centre": "Si2", "centre's_charge": 1.57, "centre's_neighbours": [{"atoms": "Si2–O5", "group": "O(Si), which leaves", "length_ang": 1.685, "bond_order": 0.68, "charge": -0.99, "hydrogen_bonds_accepted": 1}, {"atoms": "Si2–C1", "group": "CH₃", "length_ang": 1.863, "bond_order": 0.83, "charge": -0.91, "angle_from_the_leaving_atom": 108}, {"atoms": "Si2–C3", "group": "CH₃", "length_ang": 1.859, "bond_order": 0.85, "charge": -0.9, "angle_from_the_leaving_atom": 106}, {"atoms": "Si2–C4", "group": "CH₃", "length_ang": 1.864, "bond_order": 0.83, "charge": -0.91, "angle_from_the_leaving_atom": 108}]}, {"point": "saddle 1", "what": "Between the two ends of its descents, Si2–O13 forms and H30 moves from O13 to N8.", "unstable_mode_per_cm": "144i", "that_mode_mostly_changes": ["Si2–O13", "O13–H30"], "free_energy_at_25_C_kJ_per_mol": {"ωB97M-V": 87.1, "PBE0-D3(BJ)": 90.7, "r²SCAN-D4": 85.0, "LC-ωPBE-D3(BJ)": 88.7, "ωB97M-V in C-PCM": 91.8}, "energy_without_thermal_terms_by_ωB97M-V_kJ_per_mol": 28.8, "centre": "Si2", "centre's_charge": 1.51, "centre's_neighbours": [{"atoms": "Si2–O5", "group": "O(Si), which leaves", "length_ang": 1.771, "bond_order": 0.55, "charge": -1.01, "hydrogen_bonds_accepted": 1}, {"atoms": "Si2–C1", "group": "CH₃", "length_ang": 1.88, "bond_order": 0.84, "charge": -0.88, "angle_from_the_leaving_atom": 95}, {"atoms": "Si2–C3", "group": "CH₃", "length_ang": 1.876, "bond_order": 0.84, "charge": -0.89, "angle_from_the_leaving_atom": 100}, {"atoms": "Si2–C4", "group": "CH₃", "length_ang": 1.878, "bond_order": 0.84, "charge": -0.87, "angle_from_the_leaving_atom": 96}, {"atoms": "Si2–O13", "group": "OH", "length_ang": 2.403, "bond_order": 0.19, "charge": -0.89, "hydrogen_bonds_accepted": 2, "angle_from_the_leaving_atom": 173}], "other_changing_bonds": [{"atoms": "N8–H30", "length_ang": 1.136, "bond_order": 0.6}, {"atoms": "O13–H30", "length_ang": 1.436, "bond_order": 0.26}]}, {"point": "intermediate 1", "what": "an adduct", "molecules": "Si₂C₃H₁₃O₂⁻ + C₂H₉N₂⁺ + 3 H₂O", "free_energy_at_25_C_kJ_per_mol": {"ωB97M-V": 80.4, "PBE0-D3(BJ)": 85.9, "r²SCAN-D4": 81.1, "LC-ωPBE-D3(BJ)": 82.8, "ωB97M-V in C-PCM": 84.6}, "energy_without_thermal_terms_by_ωB97M-V_kJ_per_mol": 14.0, "centre": "Si2", "centre's_charge": 1.5, "centre's_neighbours": [{"atoms": "Si2–O5", "group": "O(Si), which leaves", "length_ang": 1.917, "bond_order": 0.41, "charge": -1.02, "hydrogen_bonds_accepted": 1}, {"atoms": "Si2–C1", "group": "CH₃", "length_ang": 1.898, "bond_order": 0.82, "charge": -0.87, "angle_from_the_leaving_atom": 88}, {"atoms": "Si2–C3", "group": "CH₃", "length_ang": 1.89, "bond_order": 0.82, "charge": -0.88, "angle_from_the_leaving_atom": 93}, {"atoms": "Si2–C4", "group": "CH₃", "length_ang": 1.894, "bond_order": 0.82, "charge": -0.87, "angle_from_the_leaving_atom": 89}, {"atoms": "Si2–O13", "group": "OH", "length_ang": 1.919, "bond_order": 0.43, "charge": -0.86, "hydrogen_bonds_accepted": 2, "angle_from_the_leaving_atom": 173}]}, {"point": "saddle 2", "what": "Between the two ends of its descents, Si2–O5 breaks.", "unstable_mode_per_cm": "94i", "that_mode_mostly_changes": ["Si2–O5"], "free_energy_at_25_C_kJ_per_mol": {"ωB97M-V": 85.0, "PBE0-D3(BJ)": 88.6, "r²SCAN-D4": 85.3, "LC-ωPBE-D3(BJ)": 86.5, "ωB97M-V in C-PCM": 91.3}, "energy_without_thermal_terms_by_ωB97M-V_kJ_per_mol": 22.7, "centre": "Si2", "centre's_charge": 1.51, "centre's_neighbours": [{"atoms": "Si2–O5", "group": "O(Si), which leaves", "length_ang": 2.224, "bond_order": 0.25, "charge": -1.04, "hydrogen_bonds_accepted": 1}, {"atoms": "Si2–C1", "group": "CH₃", "length_ang": 1.888, "bond_order": 0.83, "charge": -0.87, "angle_from_the_leaving_atom": 84}, {"atoms": "Si2–C3", "group": "CH₃", "length_ang": 1.882, "bond_order": 0.83, "charge": -0.88, "angle_from_the_leaving_atom": 87}, {"atoms": "Si2–C4", "group": "CH₃", "length_ang": 1.883, "bond_order": 0.84, "charge": -0.88, "angle_from_the_leaving_atom": 83}, {"atoms": "Si2–O13", "group": "OH", "length_ang": 1.808, "bond_order": 0.53, "charge": -0.86, "hydrogen_bonds_accepted": 2, "angle_from_the_leaving_atom": 173}]}, {"point": "the products' complex", "molecules": "SiC₃H₁₀O + C₂H₉N₂⁺ + SiH₃O⁻ + 3 H₂O", "free_energy_at_25_C_kJ_per_mol": {"ωB97M-V": 29.7, "PBE0-D3(BJ)": 20.5, "r²SCAN-D4": 19.6, "LC-ωPBE-D3(BJ)": 25.2, "ωB97M-V in C-PCM": 35.5}, "energy_without_thermal_terms_by_ωB97M-V_kJ_per_mol": -29.9, "centre": "Si2", "centre's_charge": 1.58, "centre's_neighbours": [{"atoms": "Si2–O5", "group": "O(Si), which leaves", "length_ang": 3.693, "bond_order": 0, "charge": -1.03, "hydrogen_bonds_accepted": 3}, {"atoms": "Si2–C1", "group": "CH₃", "length_ang": 1.867, "bond_order": 0.83, "charge": -0.91}, {"atoms": "Si2–C3", "group": "CH₃", "length_ang": 1.869, "bond_order": 0.82, "charge": -0.91}, {"atoms": "Si2–C4", "group": "CH₃", "length_ang": 1.869, "bond_order": 0.82, "charge": -0.92}, {"atoms": "Si2–O7", "group": "OH", "length_ang": 1.672, "bond_order": 0.74, "charge": -0.91, "hydrogen_bonds_accepted": 1}]}], "barrier": {"at_25_C_kJ_per_mol": {"ωB97M-V": 87.1, "PBE0-D3(BJ)": 90.7, "r²SCAN-D4": 85.3, "LC-ωPBE-D3(BJ)": 88.7, "ωB97M-V in C-PCM": 91.8}, "range_over_the_methods_kJ_per_mol": 6.5, "that_range_as_percent_of_ωB97M-V's_barrier": 7, "by_ωB97M-V_it_runs": "from the separate reactants to saddle 1", "its_parts_by_ωB97M-V_kJ_per_mol": {"energy_in_a_vacuum": 40.3, "the_continuum": -11.5, "zero_point_energy": 4.7, "thermal_enthalpy": 0.0, "minus_T_times_entropy": 53.6}, "the_same_rise_by_the_structures'_B3LYP-D4_kJ_per_mol": 93.0}, "rates": [{"celsius": 25, "barrier_by_ωB97M-V_kJ_per_mol": 87.1, "log10_of_the_rate_per_second_with_1_mol_per_L_of_etchant": {"ωB97M-V": -2.5, "PBE0-D3(BJ)": -3.1, "r²SCAN-D4": -2.2, "LC-ωPBE-D3(BJ)": -2.7, "ωB97M-V in C-PCM": -3.3}, "log10_of_the_dilute_rate_constant_from_the_separate_reactants_by_ωB97M-V_L_per_mol_s": -2.5}, {"celsius": 80, "barrier_by_ωB97M-V_kJ_per_mol": 97.6, "log10_of_the_rate_per_second_with_1_mol_per_L_of_etchant": {"ωB97M-V": -1.6, "PBE0-D3(BJ)": -2.1, "r²SCAN-D4": -1.3, "LC-ωPBE-D3(BJ)": -1.8, "ωB97M-V in C-PCM": -2.3}}], "net_reaction": {"about": "That bond's reaction with the neutral reagent, between separate molecules in the continuum with no explicit water, each at 1 mol/L but for water, which is pure. Against eight measured equilibria, ωB97M-V's net reactions are 28 kJ/mol (109%) too favourable for the four in which HF replaces a borate's OH, and 6 (47%) off on average for the rest.", "smiles": "C[Si](C)(C)O[SiH3] + O >> C[Si](C)(C)O + O[SiH3]", "free_energy_at_25_C_kJ_per_mol": {"ωB97M-V": 7.7, "PBE0-D3(BJ)": 8.8, "r²SCAN-D4": 7.4, "LC-ωPBE-D3(BJ)": 10.3, "CCSD(T)": 9.7, "ωB97M-V in C-PCM": 8.1}, "energy_without_thermal_terms_by_ωB97M-V_kJ_per_mol": 21.9}, "other_saddles_or_held_points": {"about": "These are the structures' own B3LYP-D4 energies, with no thermal terms, above the reactants' complex. None is on the paths above.", "list": [{"between": ["the reactants' complex", "the products' complex"], "is_a_saddle": true, "energy_kJ_per_mol": 78.0, "changing_bonds_ang": ["Si–O 1.87", "Si–O 2.06", "N–H 1.27", "O–H 1.24"]}]}, "starts_in_the_search": 11132, "series": ["Si–OSiH₃, with OH or CH₃ on the centre, in which what changes is the number of CH₃ groups on the centre", "Si–OSiH₃, with F or CH₃ on the centre, in which what changes is the number of CH₃ groups on the centre", "Si–OSiH₃, with OSiH₃ or CH₃ on the centre, in which what changes is the number of CH₃ groups on the centre", "Si(CH₃)₂R–OSiH₃, in which what changes is the group R on the centre", "Si(CH₃)₃–OSiH₃ with each etchant"], "structures_ang": {"the separate cluster": ["C 0.764 1.252 1.228", "Si 0.421 -0.185 0.090", "C 1.201 -1.754 0.718", "C 0.972 0.202 -1.650", "O -1.230 -0.450 0.065", "Si -2.669 0.259 -0.264", "H 1.847 1.455 1.278", "H 0.409 1.042 2.251", "H 0.264 2.168 0.873", "H 2.298 -1.651 0.758", "H 0.963 -2.605 0.058", "H 0.844 -1.995 1.733", "H 0.472 1.108 -2.032", "H 0.740 -0.631 -2.334", "H 2.061 0.376 -1.682", "H -2.909 1.408 0.646", "H -3.740 -0.747 -0.069", "H -2.708 0.747 -1.667"], "the reactants' complex": ["C 3.400 1.116 -2.296", "Si 2.119 0.287 -1.226", "C 0.920 -0.716 -2.232", "C 2.924 -0.744 0.102", "O 1.216 1.495 -0.476", "Si 1.442 2.689 0.638", "O -2.936 -0.906 -1.760", "N -0.698 -0.657 1.369", "C -1.742 -0.377 2.361", "C -2.071 1.101 2.567", "N -2.718 1.696 1.387", "O -1.575 -3.358 -1.432", "O -1.598 1.452 -1.113", "O -0.139 -3.243 0.879", "H 2.926 1.757 -3.057", "H 4.012 0.361 -2.818", "H 4.078 1.742 -1.692", "H 0.147 -1.164 -1.590", "H 0.419 -0.098 -2.995", "H 1.451 -1.533 -2.748", "H 3.540 -1.537 -0.354", "H 3.582 -0.132 0.742", "H 2.170 -1.226 0.745", "H 2.557 3.578 0.227", "H 1.756 2.101 1.964", "H 0.188 3.469 0.728", "H -2.359 -0.141 -1.535", "H -2.397 -1.714 -1.614", "H 0.168 -0.183 1.630", "H -0.962 -0.290 0.455", "H -2.656 -0.919 2.064", "H -1.422 -0.801 3.326", "H -2.700 1.195 3.472", "H -1.138 1.655 2.765", "H -3.649 1.291 1.264", "H -2.867 2.696 1.540", "H -2.241 -4.052 -1.315", "H -1.041 -3.370 -0.595", "H -0.629 1.457 -0.998", "H -1.967 1.568 -0.182", "H -0.327 -2.265 1.105", "H 0.813 -3.278 0.697"], "saddle 1": ["C 1.031 -1.467 0.842", "Si -0.139 -0.157 1.512", "C -1.372 -0.709 2.815", "C -0.608 1.389 0.555", "O 1.065 0.616 2.556", "Si 1.636 0.402 4.070", "O 2.800 1.757 0.734", "N -0.131 -1.013 -2.240", "C -0.855 -0.441 -3.403", "C -1.221 1.022 -3.192", "N -0.037 1.894 -3.191", "O -2.108 -3.564 0.758", "O -1.582 -1.167 -0.123", "O 2.201 0.862 -1.898", "H 1.751 -1.007 0.146", "H 0.533 -2.298 0.327", "H 1.614 -1.878 1.681", "H -0.964 -1.554 3.396", "H -1.559 0.116 3.523", "H -2.335 -1.024 2.392", "H -0.312 2.290 1.114", "H -1.692 1.436 0.372", "H -0.106 1.418 -0.422", "H 0.693 0.933 5.091", "H 1.872 -1.036 4.375", "H 2.924 1.129 4.200", "H 2.195 1.393 1.423", "H 2.704 2.718 0.804", "H 0.163 -1.974 -2.439", "H -0.787 -1.051 -1.313", "H -0.232 -0.555 -4.304", "H -1.770 -1.033 -3.545", "H -1.737 1.135 -2.226", "H -1.945 1.299 -3.979", "H 0.315 2.001 -4.146", "H -0.297 2.832 -2.880", "H -1.883 -3.541 1.699", "H -1.914 -2.623 0.426", "H 0.728 -0.479 -2.027", "H -2.379 -0.627 -0.213", "H 2.324 1.201 -0.985", "H 1.421 1.350 -2.285"], "intermediate 1": ["C 0.973 -1.450 0.897", "Si -0.336 -0.171 1.401", "C -1.444 -0.555 2.882", "C -0.627 1.497 0.552", "O 1.000 0.653 2.501", "Si 1.578 0.373 3.986", "O 2.759 1.623 0.710", "N -0.134 -1.025 -2.196", "C -0.877 -0.466 -3.359", "C -1.227 1.003 -3.168", "N -0.038 1.868 -3.202", "O -1.994 -3.591 0.570", "O -1.514 -1.003 0.134", "O 2.149 0.750 -1.906", "H 1.768 -0.969 0.306", "H 0.577 -2.293 0.312", "H 1.456 -1.859 1.798", "H -1.015 -1.380 3.479", "H -1.525 0.318 3.550", "H -2.461 -0.857 2.589", "H -0.338 2.348 1.186", "H -1.686 1.616 0.272", "H -0.042 1.559 -0.379", "H 0.724 0.965 5.058", "H 1.707 -1.081 4.301", "H 2.935 0.976 4.128", "H 2.112 1.289 1.393", "H 2.718 2.588 0.779", "H 0.118 -2.005 -2.364", "H -0.721 -0.999 -1.302", "H -0.261 -0.608 -4.259", "H -1.797 -1.056 -3.474", "H -1.728 1.137 -2.197", "H -1.962 1.269 -3.948", "H 0.295 1.962 -4.165", "H -0.285 2.810 -2.894", "H -1.148 -3.956 0.867", "H -1.806 -2.619 0.418", "H 0.752 -0.507 -2.018", "H -2.357 -0.534 0.054", "H 2.292 1.084 -0.992", "H 1.411 1.295 -2.300"], "saddle 2": ["C -1.187 1.117 0.025", "Si -1.571 -0.709 0.310", "C -2.792 -1.113 1.684", "C -0.494 -2.118 -0.325", "O -0.011 -0.566 1.889", "Si -0.104 -0.008 3.397", "O -1.158 -0.221 -3.383", "N 2.069 0.101 0.428", "C 2.467 1.496 0.753", "C 3.443 2.095 -0.249", "N 2.805 2.362 -1.548", "O -3.991 -3.184 -1.426", "O -2.675 -0.844 -1.116", "O 1.500 0.177 -2.500", "H -2.067 1.630 -0.398", "H -0.373 1.225 -0.709", "H -0.886 1.643 0.940", "H -2.448 -1.980 2.272", "H -2.899 -0.266 2.382", "H -3.792 -1.345 1.286", "H 0.263 -1.743 -1.031", "H -1.112 -2.844 -0.875", "H 0.029 -2.644 0.484", "H -0.948 1.220 3.532", "H -0.670 -1.001 4.362", "H 1.249 0.361 3.921", "H -1.687 -0.456 -2.585", "H -0.252 -0.049 -3.051", "H 2.851 -0.548 0.566", "H 1.773 0.006 -0.560", "H 1.547 2.095 0.800", "H 2.915 1.484 1.755", "H 4.284 1.400 -0.408", "H 3.862 3.011 0.205", "H 2.121 3.117 -1.451", "H 3.504 2.698 -2.214", "H -4.080 -3.549 -0.533", "H -3.497 -2.330 -1.297", "H 1.237 -0.215 1.056", "H -3.358 -0.158 -1.134", "H 2.003 1.022 -2.256", "H 2.129 -0.367 -2.997"], "the products' complex": ["C -2.551 -1.466 0.939", "Si -1.065 -1.996 -0.059", "C -0.310 -3.545 0.664", "C -1.513 -2.269 -1.852", "O 1.607 -0.263 -1.929", "Si 0.933 0.529 -3.165", "O 0.029 -0.736 0.048", "N 0.628 2.706 2.873", "C -0.503 1.770 2.792", "C -1.456 2.112 1.655", "N -0.850 1.860 0.317", "O 3.263 1.023 -0.346", "O 1.681 3.192 0.355", "O 2.496 -2.745 -2.237", "H -3.312 -2.264 0.964", "H -2.264 -1.237 1.979", "H -3.016 -0.564 0.508", "H -0.013 -3.388 1.714", "H 0.585 -3.852 0.099", "H -1.030 -4.380 0.635", "H -2.265 -3.071 -1.948", "H -1.933 -1.353 -2.299", "H -0.629 -2.563 -2.441", "H 1.796 1.643 -3.665", "H 0.665 -0.358 -4.339", "H -0.379 1.147 -2.796", "H 0.011 2.431 0.164", "H 0.668 -0.590 -0.733", "H 0.305 3.614 3.216", "H 1.308 2.371 3.557", "H -1.100 1.748 3.721", "H -0.106 0.753 2.642", "H -1.758 3.169 1.697", "H -2.358 1.490 1.726", "H -0.562 0.850 0.214", "H -1.510 2.077 -0.437", "H 4.056 1.245 -0.855", "H 2.665 0.525 -0.987", "H 1.442 3.036 1.315", "H 2.284 2.450 0.112", "H 1.910 -3.289 -1.691", "H 2.150 -1.812 -2.126"]}, "run_times": ["search by a learned potential (OrbMol-v2) plus a model of solvation (42 atoms): 1,315 s on 32 vCPUs (AMD EPYC).", "convergence of saddles, with the descents to their ends, by B3LYP-D4 in C-PCM water, in PySCF, 3 runs (42 atoms): 1,229 to 1,683 s each on 16 vCPUs (AMD EPYC, Intel Xeon).", "relaxation of the lowest candidates by B3LYP-D4 in C-PCM water, in PySCF, 3 runs (42 atoms): 884 to 1,117 s each on 16 vCPUs (AMD EPYC).", "vibrations by B3LYP-D4 in C-PCM water, in PySCF, 5 runs (42 atoms): 1,600 to 1,911 s each on 32 vCPUs (AMD EPYC, Intel Xeon).", "def2-TZVPD single points in PySCF, in four functionals in SMD water, and in ωB97M-V also in C-PCM and a vacuum, 6 runs (42 atoms): 1,232 to 2,231 s each on 8 vCPUs (AMD EPYC, Intel Xeon).", "search by a learned potential (OrbMol-v2) plus a model of solvation, 3 runs (15 to 24 atoms): 20 to 1,442 s each on 16 vCPUs (AMD EPYC, Intel Xeon).", "relaxation of the lowest candidates by B3LYP-D4 in C-PCM water, in PySCF, 4 runs (3 to 18 atoms): 17 to 288 s each on 4 vCPUs (AMD EPYC).", "vibrations by B3LYP-D4 in C-PCM water, in PySCF, 2 runs (18 to 24 atoms): 165 to 399 s each on 16 vCPUs (AMD EPYC).", "relaxation of the lowest candidates by B3LYP-D4 in C-PCM water, in PySCF (24 atoms): 288 s on 8 vCPUs (Intel Xeon).", "search by a learned potential (OrbMol-v2) plus a model of solvation, 2 runs (3 to 6 atoms): 10 to 18 s each on 4 vCPUs (AMD EPYC).", "vibrations by B3LYP-D4 in C-PCM water, in PySCF, 3 runs (3 to 15 atoms): 7 to 264 s each on 4 vCPUs (AMD EPYC).", "def2-TZVPD single points in PySCF, in four functionals in SMD water, and in ωB97M-V also in C-PCM and a vacuum, 5 runs (3 to 24 atoms): 18 to 461 s each on 4 vCPUs (AMD EPYC)."]}